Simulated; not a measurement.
{"material": "ScCu on AlN(000-1)", "family": "contacts to nitride semiconductors", "design": {"semiconductor": "AlN", "face": "(000-1)", "contact": "ScCu"}, "name": "ScCu on AlN(000-1)", "semiconductor": "AlN", "semiconductor_face": "(000-1)", "contact": "ScCu", "contact_structure": "relaxed from COD 1523972", "contact_space_group": "Pm-3m", "spin": "none, so any magnetic order is left out", "terminating_element": null, "segregated_element": null, "method": "Periodic cells of alternating semiconductor and contact, each with two interfaces and its own orientation of the contact, which takes the strain. The learned potential PET-MAD chose each cell's endings and arrangement. Our DFT code then relaxed all but the semiconductor's middle in r²SCAN (PAW, 480 eV). A barrier joins r²SCAN's Fermi level to the bulk's HSE06 band edges through the electrostatic potential in that middle, with spin–orbit coupling in the valence edge. It is the named face's, and the interface energy is the mean of that face's and the opposite one's. The interface energy is against the bulk semiconductor and the strained contact, whose strain energy is the learned potential's, at the chemical potentials given, which are in the middle of any range that is left free, and against the pure element for any added atoms. That with no reservoir has each cell at the potentials that favour it least, of those that the two crystals allow. A relaxation has settled once its forces are under 0.12 eV/Å and the next step promises under 0.03 eV, or once they are under 0.35 eV/Å and two steps have gained under 0.03 eV.", "check_against_measurements": {"summary": "This method failed its comparison with measurements on such contacts. Against published electron barriers of 13 contacts on GaN and AlN, it was 1.16 eV off (root mean square), though studies of n-type and p-type layers differ by more than that among themselves. Within one study, the difference between two contacts was 1.00 eV off, which is worse than the 0.42 eV of predicting none. AlGaN₂, BN, most compounds and interface energies are unchecked. That comparison came before the search was made to favour stoichiometric faces, and a rerun of most of its cases was still worse than predicting none. The calculated gaps of GaN and AlN are 3.15 and 5.61 eV, against a measured 3.43 (Liu et al., MRS Proceedings) and 6.02 (Physical Review B 82, 075208, 2010). So these values are this method's, and aren't known to be a real contact's.", "properties": {}}, "notes": ["on this polar face the barrier is rough, as the potential's slope in the semiconductor's middle is followed in a straight line to the face", "every interface is clean and at 0 K; the search lets the outer 3 to 4 Å of each crystal mix, which for a reactive metal can take up most or all of the contact, as that may be only 11 Å thick", "the search is short and can miss the lowest arrangement, and the barriers have no image lowering or band bending", "the k-mesh is shifted to leave out the zone's centre, so states at a band's very edge aren't sampled; a negative barrier means that the Fermi level lies in the band, and its size is rough", "VASP supplied the band edges' small steps from the k-mesh to the true extrema, and the spin–orbit shift", "in choosing the cells, any more or less N than a stoichiometric face has was priced at whichever end of the semiconductor's range of chemical potentials favours it least", "the search could add or remove outer atoms, so the element that meets the contact needn't be the one that usually ends this face"], "caution": "Some of these results are doubtful; see the notes after them.", "electron_barrier_eV": 1.48, "hole_barrier_eV": 4.12, "hse06_band_gap_eV": 5.61, "interface_energy_J_per_m2": 1.15, "interface_energy_with_no_reservoir_J_per_m2": 1.45, "values_are": "means over the cells", "cells_without_a_result": 0, "barrier_standard_error_eV": 0.14, "barrier_standard_error_is": "from these cells' scatter", "chemical_potentials_against_the_elements_eV": {"Al": -1.63, "N": -1.63, "Sc": -0.29, "Cu": -0.29}, "cells": [{"contact_face": "(110)", "contact_strains_percent": [5.0, -6.0], "area_angstrom2": 58.5, "formula": "Al63Cu21N63Sc25", "electron_barrier_eV": 1.35, "hole_barrier_eV": 4.25, "interface_energy_J_per_m2": 1.19, "rough_electron_barrier_at_the_opposite_face_eV": 3.02, "k_mesh": [6, 4, 1], "largest_force_eV_per_angstrom": 0.113, "relaxation_settled": true, "thickest_mixed_layer_angstrom": 2.8, "contact_atoms": 46, "contact_atoms_over_3.6_angstrom_from_the_semiconductors": 26, "structure_from_the_learned_potential": {"lattice_angstrom": [[4.659, 2.69, 0.0], [-7.765, 8.069, 0.0], [0.899, -2.067, 36.528]], "species": ["Cu", "Cu", "Cu", "Sc", "Cu", "Sc", "Sc", "Sc", "Al", "Cu", "Sc", "Al", "Sc", "Cu", "Cu", "Cu", "Sc", "Sc", "Al", "Al", "Al", "Al", "Al", "N", "N", "N", "N", "N", "N", "N", "Al", "Al", "Al", "Al", "Al", "Al", "Al", "N", "N", "N", "N", "N", "N", "N", "Al", "Al", "Al", "Al", "Al", "Al", "Al", "N", "N", "N", "N", "N", "N", "N", "Al", "Al", "Al", "Al", "Al", "Al", "Al", "N", "N", "N", "N", "N", "N", "N", "Al", "Al", "Al", "Al", "Al", "Al", "Al", "N", "N", "N", "N", "N", "N", "N", "Al", "Al", "Al", "Al", "Al", "Al", "Al", "N", "N", "N", "N", "N", "N", "N", "Al", "Al", "Al", "Al", "Al", "Al", "Al", "N", "N", "N", "N", "N", "N", "N", "Al", "Al", "Al", "Al", "Al", "Al", "Al", "N", "N", "N", "N", "N", "N", "N", "Al", "Al", "Al", "Al", "Al", "Al", "Al", "N", "N", "N", "N", "N", "N", "N", "Sc", "Sc", "Sc", "Sc", "Sc", "Cu", "Sc", "Cu", "Cu", "Sc", "Cu", "Sc", "Sc", "Cu", "Sc", "Sc", "Sc", "Sc", "Cu", "Cu", "Cu", "Cu", "Sc", "Sc", "Sc", "Sc", "Cu", "Cu", "Cu", "Cu"], "cartesian_positions_angstrom": [[-0.345, 1.904, -15.422], [-5.458, 8.894, -15.357], [-2.404, 7.292, -15.147], [-2.973, 10.038, -15.189], [0.8, 6.006, -15.266], [-1.402, 4.451, -14.98], [1.836, 3.501, -14.899], [-4.686, 5.84, -14.693], [-4.084, 8.234, -13.33], [-1.377, 2.44, -13.228], [0.99, 1.212, -12.936], [-3.464, 3.777, -12.8], [-1.737, 6.352, -12.633], [-1.926, 9.211, -12.593], [3.296, 2.599, -12.598], [0.696, 4.006, -12.467], [-1.515, 2.665, -10.556], [-4.652, 8.051, -10.512], [0.066, 5.409, -10.293], [1.583, 2.74, -10.257], [-1.556, 8.129, -10.249], [-3.143, 10.706, -10.254], [-3.146, 5.314, -10.172], [-1.567, 6.275, -9.848], [1.453, 0.951, -9.741], [0.064, 3.658, -9.674], [-4.652, 6.197, -9.627], [3.12, 3.521, -9.615], [-3.056, 8.979, -9.597], [-3.115, 3.587, -9.601], [1.537, 0.904, -7.784], [-1.546, 6.278, -7.772], [0.002, 3.59, -7.759], [-4.662, 6.278, -7.734], [-3.113, 8.968, -7.721], [3.111, 3.587, -7.73], [-3.092, 3.574, -7.723], [-4.68, 8.074, -7.185], [-0.01, 5.385, -7.188], [-3.09, 5.388, -7.192], [-1.553, 8.052, -7.183], [1.549, 2.688, -7.18], [-7.757, 8.072, -7.164], [-1.539, 2.69, -7.162], [-4.667, 8.072, -5.266], [-3.1, 5.382, -5.268], [-1.553, 8.061, -5.264], [-1.546, 2.689, -5.256], [-0.004, 5.379, -5.267], [0.005, 0.002, -5.26], [1.552, 2.687, -5.267], [1.553, 0.898, -4.68], [-4.659, 6.275, -4.695], [-3.107, 8.961, -4.693], [-3.107, 3.587, -4.694], [-1.553, 6.273, -4.684], [3.105, 3.584, -4.686], [0.003, 3.589, -4.685], [1.553, 0.897, -2.781], [-4.659, 6.276, -2.781], [-3.106, 8.966, -2.781], [-3.106, 3.586, -2.781], [-1.553, 6.276, -2.781], [3.106, 3.586, -2.781], [0.0, 3.586, -2.781], [-4.659, 8.069, -2.193], [-3.106, 5.38, -2.193], [-1.553, 8.069, -2.193], [-1.553, 2.69, -2.193], [0.0, 5.38, -2.193], [0.0, 0.0, -2.193], [1.553, 2.69, -2.193], [-4.659, 8.069, -0.294], [-3.106, 5.38, -0.294], [-1.553, 8.069, -0.294], [-1.553, 2.69, -0.294], [0.0, 5.38, -0.294], [0.0, 0.0, -0.294], [1.553, 2.69, -0.294], [1.553, 0.897, 0.294], [-4.659, 6.276, 0.294], [-3.106, 8.966, 0.294], [-3.106, 3.586, 0.294], [-1.553, 6.276, 0.294], [3.106, 3.586, 0.294], [0.0, 3.586, 0.294], [1.553, 0.897, 2.193], [-4.659, 6.276, 2.193], [-3.106, 8.966, 2.193], [-3.106, 3.586, 2.193], [-1.553, 6.276, 2.193], [3.106, 3.586, 2.193], [0.0, 3.586, 2.193], [-4.659, 8.069, 2.781], [-3.106, 5.38, 2.781], [-1.553, 8.069, 2.781], [-1.553, 2.69, 2.781], [0.0, 5.38, 2.781], [0.0, 0.0, 2.781], [1.553, 2.69, 2.781], [-4.658, 8.071, 4.666], [-3.104, 5.382, 4.667], [-1.552, 8.07, 4.663], [-1.552, 2.687, 4.665], [-0.001, 5.38, 4.662], [0.002, -0.004, 4.664], [1.552, 2.691, 4.664], [1.551, 0.898, 5.286], [-4.662, 6.277, 5.29], [-3.104, 8.962, 5.299], [-3.109, 3.585, 5.28], [-1.55, 6.282, 5.292], [3.109, 3.58, 5.286], [-0.002, 3.588, 5.289], [-3.111, 3.584, 7.145], [-4.664, 6.281, 7.161], [3.112, 3.574, 7.154], [1.547, 0.905, 7.155], [-1.543, 6.288, 7.164], [-0.009, 3.587, 7.162], [-3.101, 8.958, 7.174], [-3.096, 5.386, 7.763], [-1.569, 2.676, 7.769], [1.551, 2.7, 7.791], [-4.674, 8.074, 7.794], [0.001, 5.38, 7.808], [-7.75, 8.059, 7.805], [-1.546, 8.073, 7.837], [-3.092, 5.384, 9.604], [-1.61, 2.64, 9.62], [-4.723, 8.07, 9.648], [1.551, 2.753, 9.652], [0.031, 5.362, 9.675], [-7.711, 8.024, 9.67], [-1.512, 8.112, 9.715], [-0.084, 3.546, 10.32], [-3.104, 3.626, 10.332], [3.163, 3.55, 10.345], [-4.592, 6.284, 10.351], [-3.157, 8.921, 10.388], [1.541, 0.98, 10.388], [-1.528, 6.281, 10.428], [-3.173, 7.161, 11.878], [-1.571, 4.397, 11.935], [-4.671, 9.834, 12.027], [0.008, 1.81, 11.912], [0.149, 6.956, 12.203], [1.695, 4.152, 12.572], [-6.158, 7.103, 14.126], [-2.533, 3.342, 14.258], [-3.924, 8.639, 14.422], [0.056, 4.358, 14.603], [1.331, 1.822, 14.316], [-2.901, 5.984, 14.546], [3.367, 3.583, 14.609], [-0.519, 7.154, 14.812], [-2.246, 7.888, 16.881], [1.107, 6.593, 16.816], [-5.212, 9.355, 16.653], [-0.509, 2.542, 17.063], [-4.707, 6.66, 16.481], [-1.228, 5.338, 16.896], [-2.741, 10.523, 16.516], [1.713, 3.968, 16.842], [-3.028, 5.804, 19.147], [0.145, 4.666, 19.214], [-5.933, 7.414, 18.928], [3.307, 3.174, 19.058], [-0.722, 7.224, 19.164], [-2.118, 3.175, 19.441], [-3.578, 8.637, 19.254], [0.968, 1.964, 19.36]]}, "structure_relaxed_in_r2scan": {"lattice_angstrom": [[4.659, 2.69, 0.0], [-7.765, 8.069, 0.0], [0.895, -2.109, 36.503]], "species": ["Cu", "Cu", "Cu", "Sc", "Cu", "Sc", "Sc", "Sc", "Al", "Cu", "Sc", "Al", "Sc", "Cu", "Cu", "Cu", "Sc", "Sc", "Al", "Al", "Al", "Al", "Al", "N", "N", "N", "N", "N", "N", "N", "Al", "Al", "Al", "Al", "Al", "Al", "Al", "N", "N", "N", "N", "N", "N", "N", "Al", "Al", "Al", "Al", "Al", "Al", "Al", "N", "N", "N", "N", "N", "N", "N", "Al", "Al", "Al", "Al", "Al", "Al", "Al", "N", "N", "N", "N", "N", "N", "N", "Al", "Al", "Al", "Al", "Al", "Al", "Al", "N", "N", "N", "N", "N", "N", "N", "Al", "Al", "Al", "Al", "Al", "Al", "Al", "N", "N", "N", "N", "N", "N", "N", "Al", "Al", "Al", "Al", "Al", "Al", "Al", "N", "N", "N", "N", "N", "N", "N", "Al", "Al", "Al", "Al", "Al", "Al", "Al", "N", "N", "N", "N", "N", "N", "N", "Al", "Al", "Al", "Al", "Al", "Al", "Al", "N", "N", "N", "N", "N", "N", "N", "Sc", "Sc", "Sc", "Sc", "Sc", "Cu", "Sc", "Cu", "Cu", "Sc", "Cu", "Sc", "Sc", "Cu", "Sc", "Sc", "Sc", "Sc", "Cu", "Cu", "Cu", "Cu", "Sc", "Sc", "Sc", "Sc", "Cu", "Cu", "Cu", "Cu"], "cartesian_positions_angstrom": [[-0.328, 1.911, -15.452], [-5.425, 8.893, -15.406], [-2.402, 7.296, -15.147], [-2.938, 10.043, -15.247], [0.816, 5.993, -15.224], [-1.404, 4.464, -14.991], [1.863, 3.46, -14.959], [-4.683, 5.863, -14.713], [-4.077, 8.269, -13.341], [-1.367, 2.447, -13.239], [0.996, 1.199, -12.978], [-3.429, 3.838, -12.781], [-1.72, 6.372, -12.636], [-1.896, 9.205, -12.627], [3.296, 2.615, -12.586], [0.738, 4.035, -12.533], [-1.512, 2.65, -10.558], [-4.645, 8.069, -10.522], [0.071, 5.393, -10.303], [1.585, 2.728, -10.283], [-1.564, 8.143, -10.311], [-3.138, 10.724, -10.301], [-3.153, 5.296, -10.249], [-1.567, 6.27, -9.844], [1.461, 0.948, -9.71], [0.064, 3.643, -9.66], [-4.646, 6.195, -9.65], [3.115, 3.518, -9.606], [-3.052, 8.995, -9.598], [-3.117, 3.584, -9.598], [1.536, 0.902, -7.796], [-1.55, 6.279, -7.823], [0.004, 3.586, -7.773], [-4.66, 6.275, -7.773], [-3.11, 8.973, -7.745], [3.109, 3.582, -7.745], [-3.092, 3.577, -7.742], [-4.676, 8.071, -7.179], [-0.014, 5.386, -7.184], [-3.09, 5.391, -7.186], [-1.551, 8.051, -7.182], [1.548, 2.686, -7.16], [-7.759, 8.073, -7.146], [-1.542, 2.688, -7.151], [-4.666, 8.07, -5.281], [-3.101, 5.384, -5.284], [-1.551, 8.06, -5.283], [-1.548, 2.69, -5.266], [-0.008, 5.382, -5.282], [0.004, 0.001, -5.266], [1.552, 2.688, -5.272], [1.554, 0.898, -4.667], [-4.659, 6.274, -4.682], [-3.105, 8.959, -4.679], [-3.11, 3.587, -4.682], [-1.555, 6.275, -4.671], [3.106, 3.586, -4.669], [0.003, 3.591, -4.672], [1.553, 0.897, -2.781], [-4.659, 6.276, -2.781], [-3.106, 8.966, -2.781], [-3.106, 3.586, -2.781], [-1.553, 6.276, -2.781], [3.106, 3.586, -2.781], [0.0, 3.586, -2.781], [-4.659, 8.069, -2.193], [-3.106, 5.38, -2.193], [-1.553, 8.069, -2.193], [-1.553, 2.69, -2.193], [0.0, 5.38, -2.193], [0.0, 0.0, -2.193], [1.553, 2.69, -2.193], [-4.659, 8.069, -0.294], [-3.106, 5.38, -0.294], [-1.553, 8.069, -0.294], [-1.553, 2.69, -0.294], [0.0, 5.38, -0.294], [0.0, 0.0, -0.294], [1.553, 2.69, -0.294], [1.553, 0.897, 0.294], [-4.659, 6.276, 0.294], [-3.106, 8.966, 0.294], [-3.106, 3.586, 0.294], [-1.553, 6.276, 0.294], [3.106, 3.586, 0.294], [0.0, 3.586, 0.294], [1.553, 0.897, 2.193], [-4.659, 6.276, 2.193], [-3.106, 8.966, 2.193], [-3.106, 3.586, 2.193], [-1.553, 6.276, 2.193], [3.106, 3.586, 2.193], [0.0, 3.586, 2.193], [-4.659, 8.069, 2.781], [-3.106, 5.38, 2.781], [-1.553, 8.069, 2.781], [-1.553, 2.69, 2.781], [0.0, 5.38, 2.781], [0.0, 0.0, 2.781], [1.553, 2.69, 2.781], [-4.657, 8.072, 4.679], [-3.106, 5.382, 4.677], [-1.553, 8.071, 4.674], [-1.55, 2.688, 4.679], [-0.003, 5.38, 4.673], [-0.0, -0.003, 4.676], [1.551, 2.689, 4.675], [1.552, 0.896, 5.269], [-4.662, 6.278, 5.275], [-3.102, 8.964, 5.282], [-3.109, 3.588, 5.261], [-1.551, 6.283, 5.274], [3.107, 3.579, 5.267], [0.002, 3.59, 5.272], [-3.109, 3.588, 7.15], [-4.662, 6.284, 7.17], [3.112, 3.571, 7.162], [1.545, 0.906, 7.162], [-1.543, 6.29, 7.166], [-0.008, 3.585, 7.171], [-3.1, 8.96, 7.182], [-3.094, 5.392, 7.74], [-1.572, 2.674, 7.726], [1.552, 2.697, 7.762], [-4.673, 8.078, 7.763], [0.0, 5.385, 7.765], [-7.75, 8.059, 7.777], [-1.545, 8.073, 7.804], [-3.088, 5.388, 9.614], [-1.606, 2.645, 9.604], [-4.722, 8.077, 9.646], [1.545, 2.744, 9.66], [0.031, 5.359, 9.657], [-7.718, 8.033, 9.678], [-1.515, 8.112, 9.714], [-0.088, 3.548, 10.225], [-3.101, 3.625, 10.264], [3.159, 3.555, 10.283], [-4.597, 6.291, 10.295], [-3.155, 8.921, 10.337], [1.541, 0.975, 10.342], [-1.512, 6.292, 10.378], [-3.198, 7.135, 11.886], [-1.564, 4.45, 11.949], [-4.687, 9.824, 12.058], [-0.061, 1.844, 11.967], [0.215, 6.898, 12.163], [1.669, 4.119, 12.601], [-6.168, 7.087, 14.107], [-2.469, 3.29, 14.224], [-3.94, 8.603, 14.38], [0.057, 4.357, 14.599], [1.318, 1.798, 14.272], [-2.896, 5.955, 14.508], [3.375, 3.505, 14.603], [-0.502, 7.14, 14.729], [-2.249, 7.848, 16.835], [1.121, 6.597, 16.755], [-5.234, 9.326, 16.625], [-0.527, 2.525, 17.031], [-4.723, 6.64, 16.4], [-1.187, 5.318, 16.892], [-2.741, 10.462, 16.495], [1.689, 3.969, 16.812], [-2.994, 5.763, 19.101], [0.183, 4.626, 19.188], [-5.912, 7.357, 18.875], [3.331, 3.139, 19.018], [-0.692, 7.178, 19.1], [-2.088, 3.127, 19.436], [-3.559, 8.592, 19.196], [0.976, 1.935, 19.352]]}}, {"contact_face": "(111)", "contact_strains_percent": [1.8, 1.8], "area_angstrom2": 75.2, "formula": "Al80Cu24N81Sc27", "electron_barrier_eV": 1.43, "hole_barrier_eV": 4.18, "interface_energy_J_per_m2": 1.26, "rough_electron_barrier_at_the_opposite_face_eV": 3.02, "k_mesh": [4, 4, 1], "largest_force_eV_per_angstrom": 0.115, "relaxation_settled": true, "thickest_mixed_layer_angstrom": 2.1, "contact_atoms": 51, "contact_atoms_over_3.6_angstrom_from_the_semiconductors": 28, "structure_from_the_learned_potential": {"lattice_angstrom": [[9.318, 0.0, 0.0], [4.659, 8.069, 0.0], [-1.783, -0.709, 34.401]], "species": ["Cu", "Cu", "Cu", "Cu", "Sc", "Sc", "Sc", "Sc", "Cu", "Cu", "Cu", "Al", "Cu", "Sc", "Sc", "Sc", "Sc", "Al", "Al", "Al", "Al", "Al", "Al", "Al", "N", "N", "N", "N", "N", "N", "N", "N", "N", "Al", "Al", "Al", "Al", "Al", "Al", "Al", "Al", "Al", "N", "N", "N", "N", "N", "N", "N", "N", "N", "Al", "Al", "Al", "Al", "Al", "Al", "Al", "Al", "Al", "N", "N", "N", "N", "N", "N", "N", "N", "N", "Al", "Al", "Al", "Al", "Al", "Al", "Al", "Al", "Al", "N", "N", "N", "N", "N", "N", "N", "N", "N", "Al", "Al", "Al", "Al", "Al", "Al", "Al", "Al", "Al", "N", "N", "N", "N", "N", "N", "N", "N", "N", "Al", "Al", "Al", "Al", "Al", "Al", "Al", "Al", "Al", "N", "N", "N", "N", "N", "N", "N", "N", "N", "Al", "Al", "Al", "Al", "Al", "Al", "Al", "Al", "Al", "N", "N", "N", "N", "N", "N", "N", "N", "N", "Al", "Al", "Al", "Al", "Al", "Al", "Al", "Al", "Al", "N", "N", "N", "N", "N", "N", "N", "N", "N", "Al", "Al", "Al", "Al", "Al", "Al", "Al", "Al", "Al", "N", "N", "N", "N", "N", "N", "N", "N", "N", "Sc", "Sc", "Sc", "Sc", "Sc", "Sc", "Sc", "Cu", "Cu", "Cu", "Cu", "Cu", "Cu", "Cu", "Cu", "Sc", "Sc", "Sc", "Sc", "Cu", "Cu", "Cu", "Cu", "Sc", "Sc", "Sc", "Sc", "Cu", "Cu", "Cu", "Cu", "Sc", "Sc", "Sc", "Sc"], "cartesian_positions_angstrom": [[8.851, 7.116, -15.055], [3.869, 7.188, -14.89], [6.654, 3.189, -15.038], [10.979, 3.008, -14.11], [7.09, 5.863, -13.613], [3.915, 1.827, -13.9], [11.01, 5.657, -13.698], [8.887, 1.522, -13.54], [8.866, 3.994, -12.833], [6.802, 0.162, -12.741], [1.941, 0.349, -12.698], [9.154, 7.555, -12.621], [3.489, 4.005, -12.487], [4.44, 6.483, -12.497], [6.198, 3.267, -12.517], [1.589, 2.686, -10.69], [9.3, 5.415, -10.492], [6.22, 5.393, -10.384], [6.232, 0.015, -10.234], [7.849, 2.651, -10.241], [4.57, 2.664, -10.21], [12.377, 5.332, -10.211], [7.755, 8.049, -10.235], [9.33, 0.099, -10.186], [6.21, 3.544, -9.839], [4.636, 6.309, -9.834], [9.335, 3.542, -9.652], [7.761, 0.908, -9.603], [4.655, 0.885, -9.636], [10.934, 6.323, -9.612], [1.585, 0.885, -9.645], [7.665, 6.292, -9.631], [3.118, 3.592, -9.573], [6.213, 3.579, -7.797], [4.656, 6.279, -7.793], [9.341, 3.586, -7.763], [7.756, 6.27, -7.748], [10.867, 6.283, -7.731], [1.568, 0.917, -7.741], [4.659, 0.886, -7.722], [7.759, 0.902, -7.703], [3.091, 3.58, -7.701], [6.191, 5.364, -7.222], [7.761, 2.708, -7.192], [4.669, 8.061, -7.199], [4.673, 2.689, -7.189], [9.314, 5.378, -7.174], [3.117, 5.391, -7.182], [7.764, 8.065, -7.164], [6.21, 0.002, -7.151], [10.866, 2.688, -7.135], [0.007, -0.005, -5.27], [10.868, 2.69, -5.245], [12.429, 5.384, -5.265], [7.763, 8.067, -5.259], [4.666, 2.69, -5.266], [6.205, 5.375, -5.282], [10.87, 8.07, -5.251], [7.764, 2.699, -5.27], [9.317, 5.377, -5.265], [7.771, 0.9, -4.697], [9.313, 3.587, -4.681], [10.871, 6.274, -4.686], [1.552, 0.894, -4.682], [3.111, 3.588, -4.69], [4.662, 6.276, -4.691], [4.656, 0.898, -4.684], [6.212, 3.589, -4.69], [7.758, 6.27, -4.695], [7.765, 0.897, -2.781], [9.318, 3.586, -2.781], [10.871, 6.276, -2.781], [1.553, 0.897, -2.781], [3.106, 3.586, -2.781], [4.659, 6.276, -2.781], [4.659, 0.897, -2.781], [6.212, 3.586, -2.781], [7.765, 6.276, -2.781], [0.0, 0.0, -2.193], [10.871, 2.69, -2.193], [12.424, 5.38, -2.193], [7.765, 8.069, -2.193], [4.659, 2.69, -2.193], [6.212, 5.38, -2.193], [10.871, 8.069, -2.193], [7.765, 2.69, -2.193], [9.318, 5.38, -2.193], [0.0, 0.0, -0.294], [10.871, 2.69, -0.294], [12.424, 5.38, -0.294], [7.765, 8.069, -0.294], [4.659, 2.69, -0.294], [6.212, 5.38, -0.294], [10.871, 8.069, -0.294], [7.765, 2.69, -0.294], [9.318, 5.38, -0.294], [7.765, 0.897, 0.294], [9.318, 3.586, 0.294], [10.871, 6.276, 0.294], [1.553, 0.897, 0.294], [3.106, 3.586, 0.294], [4.659, 6.276, 0.294], [4.659, 0.897, 0.294], [6.212, 3.586, 0.294], [7.765, 6.276, 0.294], [7.765, 0.897, 2.193], [9.318, 3.586, 2.193], [10.871, 6.276, 2.193], [1.553, 0.897, 2.193], [3.106, 3.586, 2.193], [4.659, 6.276, 2.193], [4.659, 0.897, 2.193], [6.212, 3.586, 2.193], [7.765, 6.276, 2.193], [0.0, 0.0, 2.781], [10.871, 2.69, 2.781], [12.424, 5.38, 2.781], [7.765, 8.069, 2.781], [4.659, 2.69, 2.781], [6.212, 5.38, 2.781], [10.871, 8.069, 2.781], [7.765, 2.69, 2.781], [9.318, 5.38, 2.781], [0.002, 0.0, 4.662], [10.866, 2.69, 4.664], [12.422, 5.378, 4.664], [7.766, 8.07, 4.667], [4.66, 2.693, 4.661], [6.216, 5.379, 4.664], [10.873, 8.071, 4.665], [7.768, 2.692, 4.666], [9.319, 5.375, 4.665], [7.77, 0.901, 5.287], [9.317, 3.584, 5.313], [10.867, 6.275, 5.282], [1.55, 0.899, 5.29], [3.1, 3.58, 5.281], [4.661, 6.275, 5.277], [4.66, 0.903, 5.277], [6.214, 3.585, 5.295], [7.77, 6.273, 5.288], [4.664, 0.918, 7.142], [7.77, 0.9, 7.156], [4.657, 6.268, 7.143], [7.778, 6.269, 7.159], [3.092, 3.578, 7.15], [10.867, 6.271, 7.154], [6.208, 3.588, 7.168], [1.547, 0.902, 7.161], [9.318, 3.585, 7.198], [6.214, 0.009, 7.751], [3.112, 0.006, 7.754], [3.106, 5.366, 7.752], [6.216, 5.385, 7.786], [4.649, 2.709, 7.798], [4.658, 8.058, 7.795], [7.755, 2.684, 7.834], [9.323, 5.375, 7.832], [1.552, 2.682, 7.845], [3.161, 0.032, 9.59], [10.843, 8.076, 9.596], [6.235, 5.422, 9.639], [3.084, 5.324, 9.605], [4.697, 8.001, 9.649], [7.722, 2.674, 9.698], [4.601, 2.728, 9.669], [9.383, 5.422, 9.718], [1.576, 2.672, 9.734], [4.679, 0.936, 10.268], [10.942, 6.321, 10.266], [4.619, 6.22, 10.347], [7.776, 6.302, 10.344], [9.29, 3.539, 10.447], [1.549, 0.846, 10.38], [6.19, 3.629, 10.418], [7.77, 0.85, 10.402], [3.086, 3.62, 10.415], [12.287, 7.063, 11.858], [9.224, 1.582, 12.054], [8.051, 4.505, 12.06], [5.701, 1.542, 12.114], [4.935, 4.716, 12.044], [7.16, 7.691, 12.145], [2.096, 3.774, 12.644], [9.892, 6.404, 12.799], [4.84, 7.407, 13.79], [9.058, 8.136, 14.137], [6.66, 3.335, 13.934], [6.961, 5.996, 14.049], [4.184, 2.583, 13.965], [11.932, 5.962, 14.192], [9.145, 2.71, 14.418], [2.053, 1.098, 14.886], [4.78, 4.955, 15.138], [7.135, 0.782, 14.898], [9.393, 5.217, 15.039], [9.525, 7.648, 16.451], [7.3, 3.783, 16.165], [4.633, 7.84, 16.225], [2.329, 3.692, 15.663], [9.51, 2.412, 17.187], [11.77, 6.248, 16.933], [4.662, 2.267, 16.699], [7.029, 6.475, 16.794], [2.4, 0.938, 17.759], [4.946, 4.93, 17.957], [6.95, 0.84, 17.808], [9.313, 5.248, 17.887], [7.151, 3.552, 18.758], [9.279, 7.877, 19.01], [2.563, 3.797, 18.987], [4.596, 7.644, 18.853]]}, "structure_relaxed_in_r2scan": {"lattice_angstrom": [[9.318, 0.0, 0.0], [4.659, 8.069, 0.0], [-1.788, -0.781, 34.355]], "species": ["Cu", "Cu", "Cu", "Cu", "Sc", "Sc", "Sc", "Sc", "Cu", "Cu", "Cu", "Al", "Cu", "Sc", "Sc", "Sc", "Sc", "Al", "Al", "Al", "Al", "Al", "Al", "Al", "N", "N", "N", "N", "N", "N", "N", "N", "N", "Al", "Al", "Al", "Al", "Al", "Al", "Al", "Al", "Al", "N", "N", "N", "N", "N", "N", "N", "N", "N", "Al", "Al", "Al", "Al", "Al", "Al", "Al", "Al", "Al", "N", "N", "N", "N", "N", "N", "N", "N", "N", "Al", "Al", "Al", "Al", "Al", "Al", "Al", "Al", "Al", "N", "N", "N", "N", "N", "N", "N", "N", "N", "Al", "Al", "Al", "Al", "Al", "Al", "Al", "Al", "Al", "N", "N", "N", "N", "N", "N", "N", "N", "N", "Al", "Al", "Al", "Al", "Al", "Al", "Al", "Al", "Al", "N", "N", "N", "N", "N", "N", "N", "N", "N", "Al", "Al", "Al", "Al", "Al", "Al", "Al", "Al", "Al", "N", "N", "N", "N", "N", "N", "N", "N", "N", "Al", "Al", "Al", "Al", "Al", "Al", "Al", "Al", "Al", "N", "N", "N", "N", "N", "N", "N", "N", "N", "Al", "Al", "Al", "Al", "Al", "Al", "Al", "Al", "Al", "N", "N", "N", "N", "N", "N", "N", "N", "N", "Sc", "Sc", "Sc", "Sc", "Sc", "Sc", "Sc", "Cu", "Cu", "Cu", "Cu", "Cu", "Cu", "Cu", "Cu", "Sc", "Sc", "Sc", "Sc", "Cu", "Cu", "Cu", "Cu", "Sc", "Sc", "Sc", "Sc", "Cu", "Cu", "Cu", "Cu", "Sc", "Sc", "Sc", "Sc"], "cartesian_positions_angstrom": [[8.866, 7.166, -15.041], [3.815, 7.224, -14.867], [6.67, 3.26, -15.006], [10.966, 3.026, -14.121], [7.154, 5.927, -13.562], [3.914, 1.861, -13.892], [11.023, 5.656, -13.651], [8.903, 1.553, -13.485], [8.868, 4.021, -12.838], [6.862, 0.147, -12.684], [1.964, 0.386, -12.675], [9.207, 7.614, -12.589], [3.487, 4.006, -12.502], [4.474, 6.454, -12.508], [6.193, 3.342, -12.494], [1.588, 2.688, -10.664], [9.3, 5.421, -10.49], [6.233, 5.402, -10.401], [6.236, 0.004, -10.246], [7.857, 2.65, -10.305], [4.56, 2.66, -10.277], [12.374, 5.331, -10.269], [7.749, 8.054, -10.247], [9.321, 0.105, -10.276], [6.211, 3.546, -9.847], [4.639, 6.31, -9.839], [9.329, 3.542, -9.636], [7.764, 0.912, -9.609], [4.654, 0.884, -9.639], [10.938, 6.319, -9.598], [1.572, 0.88, -9.636], [7.673, 6.301, -9.621], [3.122, 3.596, -9.573], [6.212, 3.574, -7.843], [4.652, 6.284, -7.84], [9.337, 3.584, -7.774], [7.755, 6.273, -7.758], [10.873, 6.28, -7.742], [1.562, 0.914, -7.759], [4.658, 0.89, -7.745], [7.761, 0.902, -7.734], [3.094, 3.581, -7.726], [6.186, 5.362, -7.222], [7.757, 2.707, -7.182], [4.665, 8.06, -7.185], [4.675, 2.691, -7.178], [9.314, 5.38, -7.163], [3.123, 5.39, -7.17], [7.764, 8.068, -7.154], [6.209, 0.004, -7.144], [10.867, 2.687, -7.127], [0.004, -0.006, -5.282], [10.867, 2.689, -5.254], [12.432, 5.385, -5.276], [7.763, 8.068, -5.267], [4.667, 2.692, -5.279], [6.201, 5.373, -5.301], [10.87, 8.07, -5.262], [7.761, 2.699, -5.283], [9.316, 5.378, -5.274], [7.77, 0.9, -4.681], [9.313, 3.588, -4.668], [10.872, 6.274, -4.673], [1.551, 0.893, -4.669], [3.111, 3.588, -4.676], [4.663, 6.276, -4.676], [4.657, 0.899, -4.671], [6.212, 3.59, -4.676], [7.756, 6.27, -4.683], [7.765, 0.897, -2.781], [9.318, 3.586, -2.781], [10.871, 6.276, -2.781], [1.553, 0.897, -2.781], [3.106, 3.586, -2.781], [4.659, 6.276, -2.781], [4.659, 0.897, -2.781], [6.212, 3.586, -2.781], [7.765, 6.276, -2.781], [0.0, 0.0, -2.193], [10.871, 2.69, -2.193], [12.424, 5.38, -2.193], [7.765, 8.069, -2.193], [4.659, 2.69, -2.193], [6.212, 5.38, -2.193], [10.871, 8.069, -2.193], [7.765, 2.69, -2.193], [9.318, 5.38, -2.193], [0.0, 0.0, -0.294], [10.871, 2.69, -0.294], [12.424, 5.38, -0.294], [7.765, 8.069, -0.294], [4.659, 2.69, -0.294], [6.212, 5.38, -0.294], [10.871, 8.069, -0.294], [7.765, 2.69, -0.294], [9.318, 5.38, -0.294], [7.765, 0.897, 0.294], [9.318, 3.586, 0.294], [10.871, 6.276, 0.294], [1.553, 0.897, 0.294], [3.106, 3.586, 0.294], [4.659, 6.276, 0.294], [4.659, 0.897, 0.294], [6.212, 3.586, 0.294], [7.765, 6.276, 0.294], [7.765, 0.897, 2.193], [9.318, 3.586, 2.193], [10.871, 6.276, 2.193], [1.553, 0.897, 2.193], [3.106, 3.586, 2.193], [4.659, 6.276, 2.193], [4.659, 0.897, 2.193], [6.212, 3.586, 2.193], [7.765, 6.276, 2.193], [0.0, 0.0, 2.781], [10.871, 2.69, 2.781], [12.424, 5.38, 2.781], [7.765, 8.069, 2.781], [4.659, 2.69, 2.781], [6.212, 5.38, 2.781], [10.871, 8.069, 2.781], [7.765, 2.69, 2.781], [9.318, 5.38, 2.781], [0.002, 0.001, 4.672], [10.863, 2.687, 4.675], [12.421, 5.378, 4.678], [7.766, 8.07, 4.679], [4.657, 2.693, 4.672], [6.216, 5.379, 4.676], [10.871, 8.07, 4.679], [7.768, 2.692, 4.677], [9.319, 5.376, 4.678], [7.771, 0.901, 5.272], [9.317, 3.586, 5.298], [10.868, 6.274, 5.274], [1.55, 0.897, 5.28], [3.097, 3.579, 5.267], [4.662, 6.277, 5.266], [4.659, 0.904, 5.265], [6.214, 3.584, 5.278], [7.77, 6.274, 5.276], [4.663, 0.921, 7.154], [7.776, 0.901, 7.161], [4.659, 6.267, 7.155], [7.782, 6.269, 7.17], [3.09, 3.575, 7.157], [10.87, 6.272, 7.171], [6.207, 3.591, 7.174], [1.544, 0.899, 7.174], [9.315, 3.583, 7.205], [6.218, 0.016, 7.714], [3.112, 0.006, 7.727], [3.109, 5.363, 7.721], [6.22, 5.386, 7.757], [4.649, 2.713, 7.766], [4.656, 8.055, 7.774], [7.751, 2.685, 7.806], [9.324, 5.372, 7.802], [1.546, 2.681, 7.812], [3.163, 0.031, 9.589], [10.857, 8.082, 9.582], [6.239, 5.418, 9.637], [3.093, 5.327, 9.602], [4.689, 8.001, 9.664], [7.718, 2.676, 9.7], [4.596, 2.737, 9.668], [9.384, 5.424, 9.721], [1.555, 2.657, 9.733], [4.689, 0.94, 10.205], [10.952, 6.328, 10.187], [4.63, 6.208, 10.288], [7.781, 6.306, 10.292], [9.285, 3.55, 10.397], [1.555, 0.834, 10.326], [6.181, 3.629, 10.353], [7.77, 0.858, 10.356], [3.065, 3.612, 10.349], [12.235, 7.024, 11.883], [9.126, 1.562, 12.118], [8.066, 4.494, 12.07], [5.642, 1.523, 12.09], [4.964, 4.726, 12.072], [7.061, 7.643, 12.125], [2.12, 3.777, 12.594], [9.84, 6.42, 12.824], [4.806, 7.402, 13.795], [8.998, 8.15, 14.123], [6.656, 3.307, 13.894], [6.95, 5.968, 14.025], [4.169, 2.588, 13.935], [11.928, 5.909, 14.169], [9.158, 2.678, 14.432], [2.04, 1.092, 14.895], [4.776, 4.951, 15.158], [7.08, 0.759, 14.873], [9.383, 5.189, 15.019], [9.479, 7.626, 16.43], [7.303, 3.771, 16.124], [4.582, 7.897, 16.218], [2.339, 3.682, 15.637], [9.49, 2.39, 17.188], [11.732, 6.254, 16.914], [4.629, 2.241, 16.691], [6.998, 6.469, 16.768], [2.395, 0.899, 17.719], [4.924, 4.892, 17.969], [6.928, 0.818, 17.766], [9.279, 5.276, 17.855], [7.136, 3.56, 18.722], [9.274, 7.882, 18.994], [2.55, 3.75, 18.911], [4.587, 7.619, 18.831]]}}, {"contact_face": "(111)", "contact_strains_percent": [3.6, 3.6], "area_angstrom2": 58.5, "formula": "Al61Cu21N63Sc23", "electron_barrier_eV": 1.26, "hole_barrier_eV": 4.35, "interface_energy_J_per_m2": 0.97, "rough_electron_barrier_at_the_opposite_face_eV": 3.13, "k_mesh": [4, 4, 1], "largest_force_eV_per_angstrom": 0.097, "relaxation_settled": true, "thickest_mixed_layer_angstrom": 0.0, "contact_atoms": 44, "contact_atoms_over_3.6_angstrom_from_the_semiconductors": 28, "structure_from_the_learned_potential": {"lattice_angstrom": [[6.212, 5.38, 0.0], [-7.765, 2.69, 0.0], [-3.296, -0.03, 35.576]], "species": ["Cu", "Cu", "Sc", "Sc", "Sc", "Cu", "Cu", "Cu", "Cu", "Cu", "Sc", "Sc", "Al", "Al", "Al", "Al", "Al", "N", "N", "N", "N", "N", "N", "N", "Al", "Al", "Al", "Al", "Al", "Al", "Al", "N", "N", "N", "N", "N", "N", "N", "Al", "Al", "Al", "Al", "Al", "Al", "Al", "N", "N", "N", "N", "N", "N", "N", "Al", "Al", "Al", "Al", "Al", "Al", "Al", "N", "N", "N", "N", "N", "N", "N", "Al", "Al", "Al", "Al", "Al", "Al", "Al", "N", "N", "N", "N", "N", "N", "N", "Al", "Al", "Al", "Al", "Al", "Al", "Al", "N", "N", "N", "N", "N", "N", "N", "Al", "Al", "Al", "Al", "Al", "Al", "Al", "N", "N", "N", "N", "N", "N", "N", "Al", "Al", "Al", "Al", "Al", "Al", "Al", "N", "N", "N", "N", "N", "N", "N", "Al", "Al", "Al", "Al", "Al", "Al", "Al", "N", "N", "N", "N", "N", "N", "N", "Sc", "Sc", "Sc", "Sc", "Sc", "Sc", "Cu", "Cu", "Cu", "Cu", "Cu", "Sc", "Sc", "Sc", "Cu", "Cu", "Cu", "Sc", "Sc", "Sc", "Cu", "Cu", "Cu", "Sc", "Sc", "Sc", "Cu", "Cu", "Cu", "Sc", "Sc", "Sc"], "cartesian_positions_angstrom": [[-1.595, 6.313, -14.508], [1.55, 2.857, -13.82], [-5.848, 2.837, -13.393], [-0.931, 3.824, -13.148], [3.746, 4.413, -13.18], [-3.051, 1.885, -12.921], [-3.585, 4.444, -12.574], [-0.619, 1.087, -12.457], [1.27, 5.588, -12.407], [-1.394, 6.436, -12.151], [1.547, 2.726, -10.698], [-4.607, 2.637, -10.5], [-1.577, 2.638, -10.26], [3.103, 5.406, -10.211], [-3.053, 5.385, -10.253], [-0.027, 5.382, -10.199], [-0.02, 0.018, -10.192], [-0.074, 3.596, -9.731], [3.18, 3.618, -9.734], [-6.248, 3.599, -9.704], [-3.033, 3.618, -9.641], [-1.547, 6.302, -9.627], [-1.572, 0.891, -9.618], [1.544, 6.174, -9.605], [-0.002, 3.573, -7.788], [3.102, 3.587, -7.79], [-6.2, 3.602, -7.794], [-3.1, 3.589, -7.739], [-1.555, 0.896, -7.7], [-1.556, 6.28, -7.702], [1.548, 6.269, -7.709], [1.555, 2.698, -7.203], [-4.66, 2.694, -7.182], [-3.118, 5.386, -7.178], [-7.75, 2.7, -7.176], [-0.008, 5.361, -7.175], [-1.547, 2.692, -7.169], [3.105, 5.368, -7.167], [-4.66, 2.694, -5.266], [-3.114, 5.382, -5.264], [-1.548, 2.693, -5.26], [-0.001, 5.37, -5.261], [0.01, 0.005, -5.262], [1.554, 2.692, -5.281], [3.106, 5.373, -5.258], [-6.209, 3.592, -4.686], [3.102, 3.584, -4.683], [-3.106, 3.587, -4.688], [-1.555, 6.276, -4.692], [-1.552, 0.895, -4.689], [0.004, 3.582, -4.683], [1.551, 6.276, -4.691], [-6.212, 3.586, -2.781], [3.106, 3.586, -2.781], [-3.106, 3.586, -2.781], [-1.553, 6.276, -2.781], [-1.553, 0.897, -2.781], [0.0, 3.586, -2.781], [1.553, 6.276, -2.781], [-4.659, 2.69, -2.193], [-3.106, 5.38, -2.193], [-1.553, 2.69, -2.193], [0.0, 5.38, -2.193], [0.0, 0.0, -2.193], [1.553, 2.69, -2.193], [3.106, 5.38, -2.193], [-4.659, 2.69, -0.294], [-3.106, 5.38, -0.294], [-1.553, 2.69, -0.294], [0.0, 5.38, -0.294], [0.0, 0.0, -0.294], [1.553, 2.69, -0.294], [3.106, 5.38, -0.294], [-6.212, 3.586, 0.294], [3.106, 3.586, 0.294], [-3.106, 3.586, 0.294], [-1.553, 6.276, 0.294], [-1.553, 0.897, 0.294], [0.0, 3.586, 0.294], [1.553, 6.276, 0.294], [-6.212, 3.586, 2.193], [3.106, 3.586, 2.193], [-3.106, 3.586, 2.193], [-1.553, 6.276, 2.193], [-1.553, 0.897, 2.193], [0.0, 3.586, 2.193], [1.553, 6.276, 2.193], [-4.659, 2.69, 2.781], [-3.106, 5.38, 2.781], [-1.553, 2.69, 2.781], [0.0, 5.38, 2.781], [0.0, 0.0, 2.781], [1.553, 2.69, 2.781], [3.106, 5.38, 2.781], [-4.663, 2.689, 4.662], [-3.101, 5.381, 4.663], [-1.55, 2.688, 4.662], [0.003, 5.382, 4.663], [0.004, -0.001, 4.661], [1.55, 2.692, 4.664], [3.106, 5.382, 4.664], [-6.215, 3.588, 5.294], [3.106, 3.586, 5.282], [-3.108, 3.582, 5.276], [-1.546, 6.279, 5.295], [-1.548, 0.892, 5.289], [-0.003, 3.591, 5.296], [1.552, 6.278, 5.299], [-3.116, 3.575, 7.136], [3.106, 3.584, 7.146], [-1.548, 0.882, 7.157], [-1.532, 6.276, 7.166], [-6.219, 3.596, 7.165], [-0.009, 3.599, 7.169], [1.55, 6.283, 7.174], [-3.091, 5.367, 7.753], [3.11, 5.374, 7.786], [-1.569, 2.676, 7.779], [1.546, 2.704, 7.793], [-4.67, 2.707, 7.808], [-1.547, 8.066, 7.831], [0.009, 5.383, 7.841], [-3.089, 5.352, 9.586], [3.079, 5.345, 9.639], [-1.6, 2.652, 9.619], [1.541, 2.771, 9.648], [-4.701, 2.708, 9.675], [-1.504, 8.048, 9.698], [0.066, 5.401, 9.73], [3.165, 3.55, 10.296], [1.608, 6.324, 10.346], [-0.077, 3.565, 10.353], [-1.552, 6.246, 10.402], [-6.226, 3.673, 10.412], [-3.124, 3.578, 10.394], [-1.559, 0.861, 10.405], [-1.566, 4.466, 11.915], [-0.011, 1.889, 11.952], [4.618, 4.397, 11.93], [-4.706, 4.584, 11.999], [-3.253, 1.603, 12.047], [-0.127, 7.234, 12.93], [2.642, 4.013, 13.695], [-1.635, 2.776, 13.932], [0.264, 4.638, 14.026], [5.077, 5.659, 14.125], [-4.21, 3.288, 14.174], [2.456, 6.252, 15.089], [-2.419, 5.45, 14.757], [0.978, 1.901, 14.87], [2.955, 3.525, 16.009], [-1.806, 2.631, 16.296], [-0.169, 7.17, 15.717], [-4.352, 3.563, 16.918], [5.122, 5.392, 16.84], [0.222, 4.517, 16.776], [2.573, 6.338, 17.81], [-2.338, 5.339, 17.717], [0.793, 1.938, 17.694], [2.902, 3.652, 18.563], [-1.707, 2.722, 18.904], [-0.166, 7.111, 18.565], [-4.215, 3.785, 19.652], [4.858, 5.346, 19.521], [0.448, 4.398, 19.602], [2.24, 6.409, 20.507], [-2.113, 5.508, 20.533], [0.925, 1.636, 20.409]]}, "structure_relaxed_in_r2scan": {"lattice_angstrom": [[6.212, 5.38, 0.0], [-7.765, 2.69, 0.0], [-3.336, 0.018, 35.583]], "species": ["Cu", "Cu", "Sc", "Sc", "Sc", "Cu", "Cu", "Cu", "Cu", "Cu", "Sc", "Sc", "Al", "Al", "Al", "Al", "Al", "N", "N", "N", "N", "N", "N", "N", "Al", "Al", "Al", "Al", "Al", "Al", "Al", "N", "N", "N", "N", "N", "N", "N", "Al", "Al", "Al", "Al", "Al", "Al", "Al", "N", "N", "N", "N", "N", "N", "N", "Al", "Al", "Al", "Al", "Al", "Al", "Al", "N", "N", "N", "N", "N", "N", "N", "Al", "Al", "Al", "Al", "Al", "Al", "Al", "N", "N", "N", "N", "N", "N", "N", "Al", "Al", "Al", "Al", "Al", "Al", "Al", "N", "N", "N", "N", "N", "N", "N", "Al", "Al", "Al", "Al", "Al", "Al", "Al", "N", "N", "N", "N", "N", "N", "N", "Al", "Al", "Al", "Al", "Al", "Al", "Al", "N", "N", "N", "N", "N", "N", "N", "Al", "Al", "Al", "Al", "Al", "Al", "Al", "N", "N", "N", "N", "N", "N", "N", "Sc", "Sc", "Sc", "Sc", "Sc", "Sc", "Cu", "Cu", "Cu", "Cu", "Cu", "Sc", "Sc", "Sc", "Cu", "Cu", "Cu", "Sc", "Sc", "Sc", "Cu", "Cu", "Cu", "Sc", "Sc", "Sc", "Cu", "Cu", "Cu", "Sc", "Sc", "Sc"], "cartesian_positions_angstrom": [[-1.625, 6.255, -14.589], [1.576, 2.846, -13.729], [-5.825, 2.812, -13.41], [-0.936, 3.822, -13.192], [3.763, 4.431, -13.225], [-3.047, 1.885, -12.944], [-3.595, 4.467, -12.588], [-0.6, 1.1, -12.489], [1.263, 5.562, -12.451], [-1.406, 6.432, -12.257], [1.546, 2.732, -10.69], [-4.615, 2.631, -10.513], [-1.58, 2.646, -10.309], [3.106, 5.394, -10.27], [-3.037, 5.401, -10.285], [-0.048, 5.399, -10.25], [-0.017, -0.017, -10.25], [-0.08, 3.607, -9.73], [3.185, 3.615, -9.718], [-6.258, 3.587, -9.706], [-3.037, 3.621, -9.653], [-1.549, 6.299, -9.58], [-1.569, 0.89, -9.647], [1.547, 6.164, -9.615], [-0.005, 3.58, -7.814], [3.107, 3.587, -7.809], [-6.208, 3.598, -7.817], [-3.101, 3.59, -7.769], [-1.552, 0.896, -7.744], [-1.555, 6.279, -7.712], [1.55, 6.264, -7.742], [1.553, 2.698, -7.198], [-4.663, 2.692, -7.181], [-3.12, 5.38, -7.16], [-7.754, 2.703, -7.16], [-0.003, 5.362, -7.156], [-1.548, 2.691, -7.169], [3.11, 5.37, -7.162], [-4.66, 2.692, -5.282], [-3.115, 5.379, -5.271], [-1.55, 2.691, -5.276], [0.0, 5.371, -5.269], [0.006, 0.007, -5.271], [1.553, 2.692, -5.294], [3.109, 5.376, -5.272], [-6.208, 3.591, -4.675], [3.1, 3.586, -4.672], [-3.106, 3.585, -4.675], [-1.554, 6.276, -4.676], [-1.552, 0.897, -4.672], [0.002, 3.581, -4.672], [1.553, 6.276, -4.677], [-6.212, 3.586, -2.781], [3.106, 3.586, -2.781], [-3.106, 3.586, -2.781], [-1.553, 6.276, -2.781], [-1.553, 0.897, -2.781], [0.0, 3.586, -2.781], [1.553, 6.276, -2.781], [-4.659, 2.69, -2.193], [-3.106, 5.38, -2.193], [-1.553, 2.69, -2.193], [0.0, 5.38, -2.193], [0.0, 0.0, -2.193], [1.553, 2.69, -2.193], [3.106, 5.38, -2.193], [-4.659, 2.69, -0.294], [-3.106, 5.38, -0.294], [-1.553, 2.69, -0.294], [0.0, 5.38, -0.294], [0.0, 0.0, -0.294], [1.553, 2.69, -0.294], [3.106, 5.38, -0.294], [-6.212, 3.586, 0.294], [3.106, 3.586, 0.294], [-3.106, 3.586, 0.294], [-1.553, 6.276, 0.294], [-1.553, 0.897, 0.294], [0.0, 3.586, 0.294], [1.553, 6.276, 0.294], [-6.212, 3.586, 2.193], [3.106, 3.586, 2.193], [-3.106, 3.586, 2.193], [-1.553, 6.276, 2.193], [-1.553, 0.897, 2.193], [0.0, 3.586, 2.193], [1.553, 6.276, 2.193], [-4.659, 2.69, 2.781], [-3.106, 5.38, 2.781], [-1.553, 2.69, 2.781], [0.0, 5.38, 2.781], [0.0, 0.0, 2.781], [1.553, 2.69, 2.781], [3.106, 5.38, 2.781], [-4.663, 2.689, 4.674], [-3.102, 5.38, 4.676], [-1.551, 2.687, 4.675], [0.002, 5.381, 4.677], [0.003, -0.002, 4.672], [1.549, 2.692, 4.677], [3.105, 5.38, 4.678], [-6.215, 3.588, 5.274], [3.107, 3.584, 5.264], [-3.108, 3.582, 5.26], [-1.548, 6.279, 5.277], [-1.547, 0.891, 5.27], [-0.005, 3.59, 5.276], [1.553, 6.279, 5.278], [-3.115, 3.576, 7.145], [3.109, 3.581, 7.154], [-1.544, 0.882, 7.162], [-1.533, 6.278, 7.174], [-6.22, 3.595, 7.17], [-0.01, 3.597, 7.174], [1.553, 6.283, 7.179], [-3.09, 5.367, 7.729], [3.113, 5.372, 7.746], [-1.569, 2.674, 7.748], [1.547, 2.702, 7.754], [-4.67, 2.707, 7.772], [-1.546, 8.067, 7.802], [0.01, 5.383, 7.794], [-3.088, 5.35, 9.597], [3.085, 5.342, 9.625], [-1.595, 2.653, 9.622], [1.539, 2.762, 9.636], [-4.704, 2.707, 9.673], [-1.512, 8.051, 9.708], [0.066, 5.4, 9.712], [3.157, 3.551, 10.238], [1.611, 6.318, 10.272], [-0.065, 3.566, 10.28], [-1.546, 6.243, 10.332], [-6.224, 3.674, 10.348], [-3.121, 3.576, 10.326], [-1.571, 0.861, 10.335], [-1.547, 4.452, 11.909], [-0.048, 1.889, 11.974], [4.627, 4.392, 11.948], [-4.698, 4.576, 11.992], [-3.237, 1.652, 12.005], [-0.14, 7.275, 12.959], [2.624, 3.956, 13.68], [-1.661, 2.767, 13.936], [0.253, 4.6, 14.001], [5.09, 5.669, 14.102], [-4.198, 3.262, 14.149], [2.43, 6.215, 15.072], [-2.413, 5.422, 14.777], [0.975, 1.895, 14.903], [2.975, 3.511, 15.974], [-1.832, 2.628, 16.29], [-0.199, 7.158, 15.669], [-4.38, 3.553, 16.892], [5.106, 5.398, 16.82], [0.2, 4.525, 16.768], [2.6, 6.369, 17.796], [-2.381, 5.327, 17.69], [0.736, 1.973, 17.694], [2.882, 3.666, 18.505], [-1.736, 2.747, 18.909], [-0.193, 7.14, 18.548], [-4.238, 3.802, 19.607], [4.816, 5.376, 19.485], [0.446, 4.383, 19.567], [2.217, 6.422, 20.478], [-2.151, 5.534, 20.498], [0.891, 1.649, 20.402]]}}, {"contact_face": "(110)", "contact_strains_percent": [6.9, -5.0], "area_angstrom2": 75.2, "formula": "Al80Cu29N81Sc32", "electron_barrier_eV": 1.89, "hole_barrier_eV": 3.71, "interface_energy_J_per_m2": 1.16, "rough_electron_barrier_at_the_opposite_face_eV": 2.84, "k_mesh": [4, 4, 1], "largest_force_eV_per_angstrom": 0.09, "relaxation_settled": true, "thickest_mixed_layer_angstrom": 0.0, "contact_atoms": 61, "contact_atoms_over_3.6_angstrom_from_the_semiconductors": 41, "structure_from_the_learned_potential": {"lattice_angstrom": [[6.212, 5.38, 0.0], [-4.659, 8.069, 0.0], [-0.695, 5.268, 36.488]], "species": ["Cu", "Cu", "Cu", "Sc", "Cu", "Sc", "Sc", "Cu", "Sc", "Sc", "Cu", "Sc", "Sc", "Cu", "Sc", "Sc", "Cu", "Sc", "Cu", "Cu", "Sc", "Al", "Al", "Al", "Al", "Al", "Al", "Al", "Al", "N", "N", "N", "N", "N", "N", "N", "N", "N", "Al", "Al", "Al", "Al", "Al", "Al", "Al", "Al", "Al", "N", "N", "N", "N", "N", "N", "N", "N", "N", "Al", "Al", "Al", "Al", "Al", "Al", "Al", "Al", "Al", "N", "N", "N", "N", "N", "N", "N", "N", "N", "Al", "Al", "Al", "Al", "Al", "Al", "Al", "Al", "Al", "N", "N", "N", "N", "N", "N", "N", "N", "N", "Al", "Al", "Al", "Al", "Al", "Al", "Al", "Al", "Al", "N", "N", "N", "N", "N", "N", "N", "N", "N", "Al", "Al", "Al", "Al", "Al", "Al", "Al", "Al", "Al", "N", "N", "N", "N", "N", "N", "N", "N", "N", "Al", "Al", "Al", "Al", "Al", "Al", "Al", "Al", "Al", "N", "N", "N", "N", "N", "N", "N", "N", "N", "Al", "Al", "Al", "Al", "Al", "Al", "Al", "Al", "Al", "N", "N", "N", "N", "N", "N", "N", "N", "N", "Al", "Al", "Al", "Al", "Al", "Al", "Al", "Al", "Al", "N", "N", "N", "N", "N", "N", "N", "N", "N", "Sc", "Sc", "Sc", "Sc", "Sc", "Sc", "Cu", "Cu", "Cu", "Cu", "Cu", "Cu", "Cu", "Cu", "Cu", "Sc", "Sc", "Sc", "Sc", "Sc", "Sc", "Sc", "Sc", "Sc", "Sc", "Cu", "Cu", "Cu", "Cu", "Cu", "Sc", "Sc", "Sc", "Sc", "Sc", "Cu", "Cu", "Cu", "Cu", "Cu"], "cartesian_positions_angstrom": [[1.795, 9.97, -15.206], [2.668, 5.692, -15.191], [-1.335, 9.481, -15.012], [0.462, 7.505, -15.184], [-0.119, 1.011, -14.95], [-2.864, 7.031, -15.01], [1.379, 3.3, -14.946], [-0.731, 5.141, -14.922], [3.86, 8.139, -14.91], [-0.03, 11.88, -14.855], [-2.823, 5.03, -13.347], [0.467, 9.363, -12.773], [-2.928, 9.066, -12.724], [1.748, 12.162, -12.707], [1.542, 6.035, -12.705], [4.638, 6.049, -12.663], [-1.12, 6.831, -12.685], [-0.449, 3.749, -12.56], [2.953, 3.598, -12.44], [3.044, 8.242, -12.318], [-3.096, 5.37, -10.543], [-1.462, 8.06, -10.305], [1.566, 2.755, -10.307], [-4.608, 8.036, -10.29], [1.603, 8.049, -10.242], [3.081, 5.309, -10.248], [-0.038, 5.442, -10.216], [-0.049, 10.858, -10.211], [4.58, 7.998, -10.176], [-3.055, 8.992, -9.779], [-0.053, 3.586, -9.75], [0.05, 9.02, -9.738], [4.67, 6.201, -9.709], [1.555, 6.254, -9.669], [1.505, 11.683, -9.626], [-1.521, 6.343, -9.596], [3.103, 8.911, -9.566], [3.066, 3.583, -9.561], [-3.093, 8.974, -7.791], [-0.013, 3.584, -7.764], [0.01, 8.98, -7.763], [4.666, 6.25, -7.749], [1.565, 11.651, -7.739], [1.552, 6.272, -7.734], [-1.564, 6.288, -7.722], [3.1, 8.971, -7.698], [3.098, 3.584, -7.682], [-4.637, 8.076, -7.199], [-1.548, 8.095, -7.194], [-0.002, 5.369, -7.187], [1.529, 2.683, -7.191], [4.666, 8.05, -7.192], [1.537, 8.063, -7.173], [3.108, 5.388, -7.167], [0.006, 10.757, -7.166], [-3.104, 5.383, -7.144], [-3.105, 5.383, -5.247], [-1.552, 8.08, -5.27], [0.005, 10.757, -5.255], [-1.548, 2.682, -5.266], [0.0, 5.375, -5.265], [1.546, 8.067, -5.258], [0.009, 0.002, -5.272], [1.543, 2.684, -5.266], [3.108, 5.384, -5.253], [1.552, 11.661, -4.684], [-3.105, 8.966, -4.688], [3.101, 3.584, -4.697], [3.107, 8.96, -4.693], [-1.548, 6.283, -4.692], [-0.001, 8.966, -4.683], [4.665, 6.272, -4.69], [-0.004, 3.584, -4.688], [1.55, 6.274, -4.688], [1.553, 11.656, -2.781], [-3.106, 8.966, -2.781], [3.106, 3.586, -2.781], [3.106, 8.966, -2.781], [-1.553, 6.276, -2.781], [0.0, 8.966, -2.781], [4.659, 6.276, -2.781], [0.0, 3.586, -2.781], [1.553, 6.276, -2.781], [-3.106, 5.38, -2.193], [-1.553, 8.069, -2.193], [0.0, 10.759, -2.193], [-1.553, 2.69, -2.193], [0.0, 5.38, -2.193], [1.553, 8.069, -2.193], [0.0, 0.0, -2.193], [1.553, 2.69, -2.193], [3.106, 5.38, -2.193], [-3.106, 5.38, -0.294], [-1.553, 8.069, -0.294], [0.0, 10.759, -0.294], [-1.553, 2.69, -0.294], [0.0, 5.38, -0.294], [1.553, 8.069, -0.294], [0.0, 0.0, -0.294], [1.553, 2.69, -0.294], [3.106, 5.38, -0.294], [1.553, 11.656, 0.294], [-3.106, 8.966, 0.294], [3.106, 3.586, 0.294], [3.106, 8.966, 0.294], [-1.553, 6.276, 0.294], [0.0, 8.966, 0.294], [4.659, 6.276, 0.294], [0.0, 3.586, 0.294], [1.553, 6.276, 0.294], [1.553, 11.656, 2.193], [-3.106, 8.966, 2.193], [3.106, 3.586, 2.193], [3.106, 8.966, 2.193], [-1.553, 6.276, 2.193], [0.0, 8.966, 2.193], [4.659, 6.276, 2.193], [0.0, 3.586, 2.193], [1.553, 6.276, 2.193], [-3.106, 5.38, 2.781], [-1.553, 8.069, 2.781], [0.0, 10.759, 2.781], [-1.553, 2.69, 2.781], [0.0, 5.38, 2.781], [1.553, 8.069, 2.781], [0.0, 0.0, 2.781], [1.553, 2.69, 2.781], [3.106, 5.38, 2.781], [-3.106, 5.378, 4.667], [-1.548, 8.07, 4.672], [-0.001, 10.757, 4.667], [-1.55, 2.693, 4.668], [-0.002, 5.38, 4.67], [1.554, 8.067, 4.675], [0.002, -0.0, 4.666], [1.557, 2.694, 4.668], [3.103, 5.378, 4.668], [1.55, 11.651, 5.277], [-3.103, 8.972, 5.276], [3.108, 3.586, 5.298], [3.108, 8.966, 5.286], [-1.555, 6.275, 5.29], [0.003, 8.968, 5.295], [4.656, 6.277, 5.269], [0.006, 3.588, 5.294], [1.548, 6.269, 5.293], [4.656, 6.275, 7.134], [-3.096, 8.977, 7.146], [1.544, 11.645, 7.149], [3.103, 8.967, 7.164], [1.54, 6.264, 7.174], [-1.571, 6.274, 7.169], [0.01, 8.969, 7.179], [0.01, 3.594, 7.173], [3.12, 3.59, 7.179], [-4.654, 8.07, 7.724], [-1.557, 8.075, 7.778], [-1.54, 2.683, 7.768], [1.562, 8.051, 7.779], [3.114, 5.387, 7.793], [3.085, 10.761, 7.796], [1.566, 2.696, 7.82], [-0.027, 5.375, 7.828], [0.002, 10.763, 7.829], [-4.648, 8.052, 9.561], [4.646, 8.053, 9.613], [-1.516, 8.098, 9.635], [1.594, 8.008, 9.651], [3.112, 5.436, 9.663], [1.636, 2.689, 9.685], [3.035, 10.76, 9.676], [-0.098, 5.417, 9.711], [0.023, 10.732, 9.727], [0.044, 8.923, 10.264], [3.126, 8.955, 10.264], [4.737, 6.265, 10.323], [-3.138, 8.951, 10.335], [1.52, 6.209, 10.334], [-1.66, 6.324, 10.351], [1.528, 11.724, 10.368], [3.134, 3.656, 10.408], [0.006, 3.545, 10.426], [-0.051, 1.794, 11.856], [4.587, 4.515, 12.012], [1.359, 4.581, 12.005], [-2.9, 7.406, 11.955], [-2.301, 3.893, 12.244], [0.495, 8.507, 12.303], [-1.639, 10.383, 12.711], [2.716, 6.739, 12.802], [1.776, 10.833, 12.926], [-0.787, 6.108, 12.888], [1.649, 13.087, 14.205], [-0.424, 3.979, 14.318], [2.859, 4.528, 14.389], [-1.366, 8.194, 14.292], [2.286, 8.772, 14.53], [4.398, 6.915, 14.654], [1.42, 2.047, 14.684], [0.071, 10.607, 14.79], [0.878, 6.422, 14.781], [-2.617, 5.813, 14.814], [3.949, 9.027, 16.901], [-2.822, 8.01, 16.933], [1.141, 4.202, 16.896], [0.526, 8.52, 16.971], [4.628, 4.773, 16.884], [2.569, 6.611, 16.984], [1.966, 10.939, 17.107], [-0.2, 1.797, 17.081], [-0.846, 6.064, 17.073], [-1.525, 10.462, 17.075], [-2.474, 5.845, 19.255], [1.502, 2.047, 19.26], [0.911, 6.391, 19.225], [0.215, 10.645, 19.201], [4.23, 6.936, 19.172], [2.279, 8.883, 19.244], [1.644, 13.087, 19.167], [-0.522, 3.907, 19.161], [-1.147, 8.229, 19.32], [2.843, 4.434, 19.086]]}, "structure_relaxed_in_r2scan": {"lattice_angstrom": [[6.212, 5.38, 0.0], [-4.659, 8.069, 0.0], [-0.743, 5.288, 36.498]], "species": ["Cu", "Cu", "Cu", "Sc", "Cu", "Sc", "Sc", "Cu", "Sc", "Sc", "Cu", "Sc", "Sc", "Cu", "Sc", "Sc", "Cu", "Sc", "Cu", "Cu", "Sc", "Al", "Al", "Al", "Al", "Al", "Al", "Al", "Al", "N", "N", "N", "N", "N", "N", "N", "N", "N", "Al", "Al", "Al", "Al", "Al", "Al", "Al", "Al", "Al", "N", "N", "N", "N", "N", "N", "N", "N", "N", "Al", "Al", "Al", "Al", "Al", "Al", "Al", "Al", "Al", "N", "N", "N", "N", "N", "N", "N", "N", "N", "Al", "Al", "Al", "Al", "Al", "Al", "Al", "Al", "Al", "N", "N", "N", "N", "N", "N", "N", "N", "N", "Al", "Al", "Al", "Al", "Al", "Al", "Al", "Al", "Al", "N", "N", "N", "N", "N", "N", "N", "N", "N", "Al", "Al", "Al", "Al", "Al", "Al", "Al", "Al", "Al", "N", "N", "N", "N", "N", "N", "N", "N", "N", "Al", "Al", "Al", "Al", "Al", "Al", "Al", "Al", "Al", "N", "N", "N", "N", "N", "N", "N", "N", "N", "Al", "Al", "Al", "Al", "Al", "Al", "Al", "Al", "Al", "N", "N", "N", "N", "N", "N", "N", "N", "N", "Al", "Al", "Al", "Al", "Al", "Al", "Al", "Al", "Al", "N", "N", "N", "N", "N", "N", "N", "N", "N", "Sc", "Sc", "Sc", "Sc", "Sc", "Sc", "Cu", "Cu", "Cu", "Cu", "Cu", "Cu", "Cu", "Cu", "Cu", "Sc", "Sc", "Sc", "Sc", "Sc", "Sc", "Sc", "Sc", "Sc", "Sc", "Cu", "Cu", "Cu", "Cu", "Cu", "Sc", "Sc", "Sc", "Sc", "Sc", "Cu", "Cu", "Cu", "Cu", "Cu"], "cartesian_positions_angstrom": [[1.85, 9.957, -15.232], [2.714, 5.679, -15.248], [-1.293, 9.464, -15.1], [0.585, 7.527, -15.244], [-0.078, 1.011, -14.985], [-2.788, 7.02, -15.049], [1.422, 3.286, -15.02], [-0.673, 5.161, -14.932], [3.972, 8.134, -14.997], [0.031, 11.876, -14.921], [-2.804, 5.015, -13.347], [0.406, 9.34, -12.801], [-2.938, 9.069, -12.773], [1.783, 12.149, -12.736], [1.563, 6.007, -12.779], [4.635, 6.032, -12.726], [-1.103, 6.805, -12.685], [-0.45, 3.735, -12.574], [2.945, 3.572, -12.479], [3.017, 8.222, -12.398], [-3.102, 5.371, -10.529], [-1.471, 8.077, -10.352], [1.567, 2.736, -10.338], [-4.612, 8.056, -10.32], [1.6, 8.044, -10.288], [3.078, 5.318, -10.283], [-0.019, 5.455, -10.273], [-0.07, 10.847, -10.243], [4.576, 7.981, -10.231], [-3.062, 8.988, -9.741], [-0.058, 3.59, -9.768], [0.049, 9.016, -9.721], [4.665, 6.202, -9.691], [1.558, 6.259, -9.656], [1.489, 11.689, -9.635], [-1.509, 6.346, -9.612], [3.106, 8.901, -9.576], [3.056, 3.588, -9.564], [-3.093, 8.97, -7.809], [-0.015, 3.587, -7.806], [0.011, 8.977, -7.789], [4.664, 6.252, -7.771], [1.557, 11.654, -7.763], [1.553, 6.274, -7.755], [-1.56, 6.29, -7.753], [3.101, 8.966, -7.727], [3.095, 3.586, -7.707], [-4.641, 8.074, -7.186], [-1.546, 8.092, -7.181], [-0.003, 5.369, -7.182], [1.527, 2.685, -7.187], [4.668, 8.055, -7.185], [1.538, 8.066, -7.162], [3.108, 5.387, -7.156], [0.003, 10.756, -7.16], [-3.105, 5.383, -7.151], [-3.105, 5.384, -5.265], [-1.552, 8.079, -5.281], [0.002, 10.756, -5.268], [-1.547, 2.683, -5.281], [-0.0, 5.373, -5.28], [1.547, 8.068, -5.269], [0.007, 0.002, -5.283], [1.54, 2.686, -5.282], [3.106, 5.384, -5.264], [1.552, 11.66, -4.674], [-3.106, 8.968, -4.677], [3.1, 3.584, -4.683], [3.109, 8.962, -4.682], [-1.548, 6.281, -4.681], [-0.0, 8.966, -4.671], [4.664, 6.273, -4.676], [-0.004, 3.585, -4.675], [1.549, 6.274, -4.675], [1.553, 11.656, -2.781], [-3.106, 8.966, -2.781], [3.106, 3.586, -2.781], [3.106, 8.966, -2.781], [-1.553, 6.276, -2.781], [0.0, 8.966, -2.781], [4.659, 6.276, -2.781], [0.0, 3.586, -2.781], [1.553, 6.276, -2.781], [-3.106, 5.38, -2.193], [-1.553, 8.069, -2.193], [0.0, 10.759, -2.193], [-1.553, 2.69, -2.193], [0.0, 5.38, -2.193], [1.553, 8.069, -2.193], [0.0, 0.0, -2.193], [1.553, 2.69, -2.193], [3.106, 5.38, -2.193], [-3.106, 5.38, -0.294], [-1.553, 8.069, -0.294], [0.0, 10.759, -0.294], [-1.553, 2.69, -0.294], [0.0, 5.38, -0.294], [1.553, 8.069, -0.294], [0.0, 0.0, -0.294], [1.553, 2.69, -0.294], [3.106, 5.38, -0.294], [1.553, 11.656, 0.294], [-3.106, 8.966, 0.294], [3.106, 3.586, 0.294], [3.106, 8.966, 0.294], [-1.553, 6.276, 0.294], [0.0, 8.966, 0.294], [4.659, 6.276, 0.294], [0.0, 3.586, 0.294], [1.553, 6.276, 0.294], [1.553, 11.656, 2.193], [-3.106, 8.966, 2.193], [3.106, 3.586, 2.193], [3.106, 8.966, 2.193], [-1.553, 6.276, 2.193], [0.0, 8.966, 2.193], [4.659, 6.276, 2.193], [0.0, 3.586, 2.193], [1.553, 6.276, 2.193], [-3.106, 5.38, 2.781], [-1.553, 8.069, 2.781], [0.0, 10.759, 2.781], [-1.553, 2.69, 2.781], [0.0, 5.38, 2.781], [1.553, 8.069, 2.781], [0.0, 0.0, 2.781], [1.553, 2.69, 2.781], [3.106, 5.38, 2.781], [-3.106, 5.378, 4.676], [-1.549, 8.07, 4.683], [-0.002, 10.756, 4.676], [-1.551, 2.694, 4.678], [-0.003, 5.38, 4.679], [1.553, 8.066, 4.685], [0.001, -0.0, 4.678], [1.556, 2.694, 4.676], [3.102, 5.378, 4.679], [1.55, 11.65, 5.259], [-3.102, 8.973, 5.263], [3.108, 3.585, 5.279], [3.107, 8.967, 5.271], [-1.556, 6.274, 5.274], [0.004, 8.969, 5.279], [4.656, 6.278, 5.253], [0.006, 3.588, 5.278], [1.547, 6.269, 5.277], [4.654, 6.274, 7.138], [-3.096, 8.976, 7.155], [1.544, 11.645, 7.151], [3.103, 8.968, 7.17], [1.543, 6.264, 7.182], [-1.569, 6.272, 7.174], [0.009, 8.97, 7.185], [0.012, 3.595, 7.175], [3.121, 3.588, 7.182], [-4.656, 8.068, 7.693], [-1.554, 8.072, 7.747], [-1.539, 2.686, 7.734], [1.56, 8.055, 7.753], [3.114, 5.383, 7.76], [3.086, 10.762, 7.767], [1.565, 2.698, 7.79], [-0.023, 5.376, 7.796], [0.004, 10.764, 7.799], [-4.655, 8.05, 9.554], [4.646, 8.059, 9.598], [-1.525, 8.087, 9.629], [1.593, 8.01, 9.653], [3.109, 5.428, 9.659], [1.63, 2.684, 9.688], [3.049, 10.769, 9.68], [-0.082, 5.412, 9.71], [0.02, 10.737, 9.731], [0.038, 8.925, 10.228], [3.129, 8.962, 10.221], [4.73, 6.27, 10.253], [-3.141, 8.941, 10.258], [1.526, 6.216, 10.273], [-1.636, 6.32, 10.307], [1.532, 11.72, 10.323], [3.135, 3.653, 10.351], [0.008, 3.541, 10.378], [-0.102, 1.803, 11.858], [4.554, 4.499, 12.052], [1.324, 4.532, 12.058], [-2.945, 7.458, 11.989], [-2.386, 3.865, 12.246], [0.428, 8.532, 12.287], [-1.73, 10.363, 12.69], [2.643, 6.734, 12.752], [1.749, 10.833, 12.879], [-0.85, 6.111, 12.766], [1.603, 13.108, 14.137], [-0.506, 3.981, 14.21], [2.826, 4.54, 14.35], [-1.427, 8.199, 14.233], [2.233, 8.76, 14.473], [4.316, 6.909, 14.615], [1.349, 2.067, 14.648], [0.026, 10.622, 14.735], [0.767, 6.42, 14.722], [-2.659, 5.818, 14.756], [4.003, 9.053, 16.846], [-2.816, 8.022, 16.882], [1.171, 4.227, 16.862], [0.562, 8.546, 16.93], [4.637, 4.776, 16.859], [2.556, 6.642, 16.927], [1.969, 10.94, 17.094], [-0.199, 1.794, 17.054], [-0.852, 6.09, 17.07], [-1.528, 10.462, 17.058], [-2.518, 5.842, 19.205], [1.467, 2.073, 19.215], [0.869, 6.384, 19.183], [0.178, 10.653, 19.176], [4.218, 6.952, 19.123], [2.272, 8.877, 19.198], [1.647, 13.107, 19.109], [-0.54, 3.925, 19.111], [-1.172, 8.227, 19.225], [2.838, 4.464, 19.08]]}}], "notes_on_the_results": {"notes": ["in 2 of its 4 cells the two crystals have mixed, so the interface isn't abrupt: the barrier there is that of the mixed layer found, and not of the contact's own crystal and face, and the interface energy includes the heat of that reaction, as far as this thin cell and short search let it go", "the search could add or remove atoms at the chemical potentials given, as if from a reservoir, and the interface energy includes what that gained; had the two crystals been their only source, with pure elements left over, the same cells would give 1.45 J/m², or less if those elements reacted in turn"]}, "run_times": ["structure search with the learned potential PET-MAD, 4 runs (168 to 222 atoms): 736 to 1,343 s each on 16 vCPUs (AMD EPYC, Intel Xeon).", "r²SCAN relaxation in our DFT code, 4 runs (168 to 222 atoms): 189 to 950 s each on 16 vCPUs (Intel Xeon).", "r²SCAN single point in our DFT code (172 atoms): 2,268 s on 16 vCPUs (Intel Xeon).", "r²SCAN single point in our DFT code, 3 runs (168 to 222 atoms): 187 to 431 s each on 16 vCPUs (Intel Xeon)."]}